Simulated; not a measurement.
{"formula": "Zn2Ti3O8", "space_group": "P4_332", "property": "large polarons", "method": {"name": "r²SCAN, by Fröhlich's model and Feynman's solution of it, from the band masses, the Born charges and the vibrations at Γ", "program": "dft", "known_error": "In our tests on six simple semiconductors and halides, the electrons' coupling lay within 20% of the value that follows from measurements in five (listed by Devreese, arXiv:cond-mat/0004497) and was half of it in CuCl (whose measured phonon we took from memory), and holes, edges of d or f bands and compounds of Pb, Bi or Po weren't tested."}, "notes": ["Masses are in electron masses, at the polar phonons' energy from each band edge, and α is the Fröhlich coupling. The model leaves out short-range forces, which can trap a carrier whatever its α.", "Here k is in the reciprocal vectors of the cell that is given.", "The remaining notes are on the crystal's structure and ground state.", "In a wide-gap oxide of Ti, V, Nb, Ta, Mo or W, the gap in r²SCAN is typically 0 to 15% below the measured edge of absorption, by our tests."], "caution": "The crystal's structure or ground state is in some doubt; see the notes after the results.", "values": {"electron_frohlich_coupling": 2.1, "electron_polaron_binding_meV": 165, "electron_polaron_mass_m_e": 1.5, "hole_frohlich_coupling": 4.8, "hole_polaron_binding_meV": 393, "hole_polaron_mass_m_e": null, "mean_longitudinal_polar_phonon_meV": 76}, "structure": {"cell": {"a": 8.376}, "sites": [["Zn", "8c", 0.2566, 0.2566, 0.2566], ["Ti", "12d", 0.125, 0.3628, 0.8872], ["O", "8c", 0.3917, 0.3917, 0.3917], ["O", "24e", 0.1071, 0.1397, 0.3912]], "relaxed_in": "r²SCAN", "starting_structure": "a calculated one from the Open Quantum Materials Database"}, "ground_state": {"method": "r²SCAN", "program": "dft", "energy_above_hull_meV_per_atom": 0, "magnetic_order": "none"}, "notes_on_the_results": {"notes": ["ε∞ is 4.94 and ε₀ is 22.8, and 1/ε∞ − 1/ε₀, as a mean over directions, is 0.158. The longitudinal polar modes that screen most lie between 50 and 98 meV.", "Electrons, at Γ: the conductivity mass is 1.0, and α uses ⟨√m⟩² = 0.95. Summed over the polar modes, α is 2.10, and with a mean phonon of 76 meV the length √(ħ/2mω) is 7.3 Å. The polaron is bound by 165 meV, and its mass is 1.5.", "Holes, at a point near k = (0.07, 0.07, 0.07): the conductivity mass is 4.0, and α uses ⟨√m⟩² = 4.9, over 2 bands. Summed over the polar modes, α is 4.80, and with a mean phonon of 76 meV the length √(ħ/2mω) is 3.2 Å. The polaron is bound by 393 meV, and its mass is 14. The bands' mixing, which is left out, would make the polaron heavier. By direction and band, the masses run from about 2.5 to 8.4 or more, so one mass stands for them only roughly. So heavy a carrier, with so short a length, may really be a small polaron, which this model doesn't describe. The band is no ellipsoid, and by a rough estimate its warping could change the polaron's mass by over a fifth. So the polaron's mass counts as no value.", "Each band within 0.12 eV of an edge is calculated out to 0.4 Å⁻¹ from it, and interpolated smoothly between the calculated directions. The conductivity mass is from the carriers' mean squared speed in those bands, by Boltzmann's weights. Their kT is set to two fifths of the phonons' energy, so that a parabolic band's current would be carried at that energy.", "For the coupling and the range of masses, a band is taken as a parabola in each direction, which understates α and the polaron's mass where it flattens further out. Where it doesn't reach the phonons' energy, the parabola is fitted where it comes nearest to that, and is rough. In the coupling, a split-off band counts by its Boltzmann factor at 300 K, or is left out if it's over 0.04 eV away and flat in some direction. A polaron's mass is the conductivity mass times the factor that Feynman's whole solution gives for the ellipsoid that best fits its band.", "The remaining notes are on the crystal's structure and ground state.", "Learned potentials relaxed some other structures of this formula and put them higher, and DFT didn't calculate them, so one may still be lower."]}, "run_times": {"this_property": ["r²SCAN DFPT Γ-point phonons, permittivity and Born charges with their ground state (52 atoms, 3×3×3 k-mesh, 4×4×4 k-mesh for the field's response in a reduced basis): 20 min on 16 vCPUs (AMD EPYC).", "r²SCAN single point with band energies, 3 runs (52 atoms, 3×3×3 k-mesh): from 76 s (bands at 64 k-points) to 5.0 min (bands at 169 k-points) on 16 vCPUs, summing to 9.2 min.", "r²SCAN single point with band energies (52 atoms, 3×3×3 k-mesh, bands at 1 k-point): 37 s on 4 vCPUs (AMD EPYC).", "Together these used 7.9 vCPU-hours."]}}